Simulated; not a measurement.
{"material": "A free film of cubic (fluorite, Fm-3m) CeO2 with (111) faces, 6 layers of cations thick, in a 1×2 cell, at its crystal's own lattice, bare, doped with 1 × (1 Zr for Ce) in the cell", "series": ["A free film of cubic (fluorite, Fm-3m) CeO2 with (111) faces, 6 layers of cations thick, in a 1×2 cell, at its crystal's own lattice, bare, doped with 1 × (a dopant's neutral group) in the cell. What changes is the dopant."], "method": "Plane-wave PAW DFT in VASP 6.6.1, with static nuclei and a 600 eV cutoff, on a neutral periodic film of Ce47ZrO96 with 14 Å of vacuum and a dipole correction. It was cut from the crystal's r²SCAN+rVV10 structure (indexed on a cell of 5.427, 5.427 and 5.427 Å at 90.0°, 90.0° and 90.0°), with a face of 7.675 × 15.349 Å at 60.0°. Energies are on a 1×1 k-mesh that is shifted off Γ. Levels are on a 2×1 one with Γ, which can miss a band's edge, and so are HSE06's energies, as differences from r²SCAN+rVV10's. One-shot HSE06 is HSE06's energy and levels on r²SCAN+rVV10's orbitals, without self-consistency. There is no vibrational energy, substrate or electrode. The cell has 48 cation sites, 8 in each layer, so the dopants aren't dilute. At each depth the learned potential PET-MAD, with an electrostatic term of ours, searched their sites and surroundings, from the undoped film's r²SCAN+rVV10 structure. The dopants stay in the named layers of cations, or for an anion beside them, and anything that only balances their charge may lie about a layer further. The middle is only 2 layers under a face's, so it isn't the bulk. It is both central layers, which dopants may share, so the sign of the vacuum's step there can depend on which the search took. r²SCAN+rVV10 relaxed the lowest few, with every atom free and steps from PET-MAD, and the other functionals' values are single points on the lowest that keeps the phase, or failing that the lowest. For the solution energy the undoped film takes up 1 cation of monoclinic ZrO2 and gives off 1 cation of fluorite CeO2. By our own mark, a doped film keeps its phase if the bonds of the half of its cations that lie furthest from the dopants are, as vectors, within 0.16 Å of the undoped film's on average.", "known_errors": ["r²SCAN+rVV10's segregation energies, against 4 estimated from annealed surfaces (Y in ZrO2 and Al2O3, Ca in MgO and Mg in Al2O3): 143% off on average (our mark is 50%), and 3 are too large in size; 4 of 4 have the right sign. This missed our marks. Their trends across dopants, and the solution energies, are unchecked.", "The crystals' ionisation energies in HSE06, one-shot or self-consistent, against 9 from photoemission on oxides and GaN: 7% off on average (our mark is 10%), and 3 are too large in size; the changes between them are 71% off (mark 50%), and 24 of 27 go the right way. This missed our marks.", "A search with twice the effort, from another seed, found a lower form, by over 0.05 eV a cell, in 3 of 35 of the dopants' depths that keep their phase. The largest gain was 1.05 eV a cell, or 70% of their mean solution energy.", "In PBEsol, Quantum ESPRESSO's energies for each area differ from VASP's by 1.1% on average, in 82 of our bare films.", "On average over the 20 of our bare CeO2 films that had both, one-shot HSE06 differs from self-consistent HSE06 by 1.1% in the energy for each area, -0.05 eV (-0.7%) in the ionisation energy and +1.02 eV (+32.1%) in the gap.", "A dopant's own empty level may be further off. One-shot gaps are wider than self-consistent ones by 10% in TiO2, 32% in CeO2, and within 5% of them in our other compounds that had both.", "A doped film often has several nearly tied forms, and which is lowest can change the vacuum's step by 1 eV, or as much as its whole size."], "thickness_at_the_crystal's_density_nm": 1.88, "segregation_energy_eV_per_Zr": {"about": "The film's energy with the dopants there, over that with them in its middle.", "in the top layer": {"r²SCAN+rVV10": 0.147, "r²SCAN": 0.136, "PBEsol": 0.162, "LDA": 0.189, "one-shot HSE06": 0.189, "methods_agree_on_the_sign": "yes"}, "in the second layer": {"r²SCAN+rVV10": -0.031, "r²SCAN": -0.036, "PBEsol": -0.023, "LDA": -0.016, "one-shot HSE06": -0.039, "methods_agree_on_the_sign": "too close to tell"}}, "about_the_edges": "Against the vacuum beside each face. The film's own edges are its last filled and first empty levels, wherever in the film they lie.", "the_undoped_film's_own_edges_eV": {"r²SCAN+rVV10": {"top": {"ionisation_energy": 6.62, "electron_affinity": 4.48}, "bottom": {"ionisation_energy": 6.62, "electron_affinity": 4.48}, "gap": 2.13}, "one-shot HSE06": {"top": {"ionisation_energy": 7.17, "electron_affinity": 2.76}, "bottom": {"ionisation_energy": 7.17, "electron_affinity": 2.76}, "gap": 4.41}}, "about_the_sites": "Coordinations are Hoppe's effective ones, with their weighted bond lengths, and charges are Bader's.", "with_the_dopants": {"in the top layer": {"search": "PET-MAD relaxed 175 starts, of which 0 left the phase, and r²SCAN+rVV10 relaxed 3. Of PET-MAD's starts, 1 came from the forms that like dopants or hosts take. The others ended +0.00 and +0.00 eV from this one.", "r²SCAN+rVV10_change_in_the_bonds_far_from_them_A": 0.0, "that_change_in_each_layer_from_the_top_A": [0.08, 0.03, 0.01, 0.0, 0.0, 0.0], "solution_energy_eV_per_Zr": {"r²SCAN+rVV10": 0.731, "r²SCAN": 0.732, "PBEsol": 0.753, "LDA": 0.801, "one-shot HSE06": 0.846, "methods_agree_on_the_sign": "yes"}, "change_from_the_undoped_film_in_the_top's_vacuum_over_the_bottom's_eV": {"r²SCAN+rVV10": 0.03, "r²SCAN": 0.03, "PBEsol": 0.02, "LDA": 0.02}, "the_film's_own_edges_eV": {"r²SCAN+rVV10": {"top": {"ionisation_energy": 6.48, "electron_affinity": 4.51}, "bottom": {"ionisation_energy": 6.46, "electron_affinity": 4.49}, "gap": 1.97}, "one-shot HSE06": {"top": {"ionisation_energy": 7.08, "electron_affinity": 2.78}, "bottom": {"ionisation_energy": 7.05, "electron_affinity": 2.76}, "gap": 4.29}}, "r²SCAN+rVV10_sites": [{"what": "Zr", "depth_under_the_top_layer_A": 0.09, "coordination": 6.1, "bond_A": 2.18, "bader_charge_e": 2.64}]}, "in the second layer": {"search": "PET-MAD relaxed 175 starts, of which 0 left the phase, and r²SCAN+rVV10 relaxed 1. Of PET-MAD's starts, 1 came from the forms that like dopants or hosts take.", "r²SCAN+rVV10_change_in_the_bonds_far_from_them_A": 0.0, "that_change_in_each_layer_from_the_top_A": [0.03, 0.04, 0.02, 0.01, 0.0, 0.0], "solution_energy_eV_per_Zr": {"r²SCAN+rVV10": 0.552, "r²SCAN": 0.56, "PBEsol": 0.567, "LDA": 0.596, "one-shot HSE06": 0.618, "methods_agree_on_the_sign": "yes"}, "change_from_the_undoped_film_in_the_top's_vacuum_over_the_bottom's_eV": {"r²SCAN+rVV10": 0.0, "r²SCAN": 0.0, "PBEsol": 0.0, "LDA": 0.0}, "the_film's_own_edges_eV": {"r²SCAN+rVV10": {"top": {"ionisation_energy": 6.58, "electron_affinity": 4.48}, "bottom": {"ionisation_energy": 6.58, "electron_affinity": 4.48}, "gap": 2.1}, "one-shot HSE06": {"top": {"ionisation_energy": 7.13, "electron_affinity": 2.75}, "bottom": {"ionisation_energy": 7.13, "electron_affinity": 2.76}, "gap": 4.38}}, "r²SCAN+rVV10_sites": [{"what": "Zr", "depth_under_the_top_layer_A": 3.09, "coordination": 7.9, "bond_A": 2.25, "bader_charge_e": 2.71}]}, "in the middle": {"search": "PET-MAD relaxed 175 starts, of which 0 left the phase, and r²SCAN+rVV10 relaxed 1. Of PET-MAD's starts, 1 came from the forms that like dopants or hosts take.", "r²SCAN+rVV10_change_in_the_bonds_far_from_them_A": 0.01, "that_change_in_each_layer_from_the_top_A": [0.01, 0.02, 0.04, 0.02, 0.01, 0.0], "solution_energy_eV_per_Zr": {"r²SCAN+rVV10": 0.584, "r²SCAN": 0.596, "PBEsol": 0.59, "LDA": 0.612, "one-shot HSE06": 0.657, "methods_agree_on_the_sign": "yes"}, "change_from_the_undoped_film_in_the_top's_vacuum_over_the_bottom's_eV": {"r²SCAN+rVV10": 0.0, "r²SCAN": 0.0, "PBEsol": 0.0, "LDA": 0.0}, "the_film's_own_edges_eV": {"r²SCAN+rVV10": {"top": {"ionisation_energy": 6.6, "electron_affinity": 4.47}, "bottom": {"ionisation_energy": 6.6, "electron_affinity": 4.47}, "gap": 2.13}, "one-shot HSE06": {"top": {"ionisation_energy": 7.15, "electron_affinity": 2.74}, "bottom": {"ionisation_energy": 7.14, "electron_affinity": 2.74}, "gap": 4.41}}, "r²SCAN+rVV10_sites": [{"what": "Zr", "depth_under_the_top_layer_A": 6.22, "coordination": 8.0, "bond_A": 2.255, "bader_charge_e": 2.71}]}}, "r²SCAN+rVV10_structure_with_the_dopants_in_the_second_layer": {"cell_A": [[7.675, 0.0, 0.0], [7.675, 13.293, 0.0], [0.0, 0.0, 31.1]], "fractional_positions": {"O": "0.1643 0.3333 0.7751; 0.6670 0.3333 0.7751; 0.1632 0.5858 0.7749; 0.1683 0.0807 0.7747; 0.6607 0.8350 0.7744; 0.1673 0.8350 0.7744; 0.6659 0.5831 0.7743; 0.6643 0.0846 0.7743; 0.3315 0.4174 0.7257; 0.8329 0.4161 0.7252; 0.8339 0.1665 0.7252; 0.3309 0.1665 0.7252; 0.8319 0.9171 0.7250; 0.8309 0.6684 0.7250; 0.3304 0.6684 0.7249; 0.3319 0.9171 0.7211; 0.4992 0.2498 0.6768; 0.9975 0.5008 0.6767; 0.4987 0.5008 0.6767; 0.9998 0.2491 0.6760; 0.0053 0.9986 0.6757; 0.4954 0.9986 0.6757; 0.4946 0.7545 0.6756; 0.9971 0.7519 0.6754; 0.1741 0.0750 0.6273; 0.1738 0.8383 0.6272; 0.6477 0.8383 0.6272; 0.6656 0.0834 0.6262; 0.1652 0.3338 0.6260; 0.6649 0.3338 0.6260; 0.6645 0.5845 0.6260; 0.1649 0.5840 0.6259; 0.3317 0.9173 0.5775; 0.8335 0.9154 0.5766; 0.8348 0.1663 0.5762; 0.3304 0.1663 0.5762; 0.8302 0.6690 0.5761; 0.3297 0.6689 0.5761; 0.8314 0.4175 0.5757; 0.3317 0.4172 0.5755; 0.9985 0.0001 0.5260; 0.4991 0.0001 0.5260; 0.4994 0.2495 0.5260; 0.4976 0.7512 0.5258; 0.9970 0.5014 0.5257; 0.4979 0.5014 0.5257; 0.9985 0.2504 0.5257; 0.9981 0.7508 0.5256; 0.1656 0.0833 0.4755; 0.6652 0.0836 0.4755; 0.1654 0.3340 0.4755; 0.6643 0.3340 0.4755; 0.1651 0.8343 0.4753; 0.6639 0.8343 0.4753; 0.6645 0.5843 0.4753; 0.1649 0.5839 0.4753; 0.8316 0.1672 0.4252; 0.8316 0.4172 0.4252; 0.3316 0.1672 0.4252; 0.8314 0.9174 0.4250; 0.3313 0.6674 0.4250; 0.8313 0.6674 0.4250; 0.3315 0.4172 0.4250; 0.3314 0.9174 0.4249; 0.9982 0.2505 0.3747; 0.4982 0.2505 0.3746; 0.4982 0.5006 0.3746; 0.9980 0.5006 0.3746; 0.9979 0.7508 0.3746; 0.9980 0.0007 0.3745; 0.4981 0.0007 0.3745; 0.4980 0.7507 0.3745; 0.1647 0.3339 0.3238; 0.6647 0.3339 0.3238; 0.1647 0.5839 0.3238; 0.6647 0.5839 0.3238; 0.6646 0.0840 0.3237; 0.1646 0.0840 0.3237; 0.1646 0.8340 0.3237; 0.6646 0.8340 0.3237; 0.8313 0.4173 0.2748; 0.3313 0.4173 0.2748; 0.8313 0.6673 0.2748; 0.3312 0.6673 0.2748; 0.8313 0.1673 0.2748; 0.3312 0.1673 0.2748; 0.8313 0.9173 0.2747; 0.3312 0.9173 0.2747; 0.4980 0.5006 0.2249; 0.9980 0.5006 0.2249; 0.4979 0.2507 0.2249; 0.4980 0.7506 0.2249; 0.9979 0.2507 0.2249; 0.9980 0.7506 0.2249; 0.4979 0.0007 0.2249; 0.9979 0.0007 0.2249", "Ce": "0.4995 0.2495 0.7508; 0.9986 0.2504 0.7508; 0.9978 0.5005 0.7506; 0.4991 0.5005 0.7506; 0.9985 0.7506 0.7503; 0.4970 0.0000 0.7496; 0.0010 0.0000 0.7496; 0.4965 0.7525 0.7495; 0.8351 0.1652 0.6512; 0.3325 0.1652 0.6512; 0.3318 0.4172 0.6511; 0.8313 0.9178 0.6511; 0.8319 0.4170 0.6510; 0.8283 0.6690 0.6509; 0.3317 0.6690 0.6509; 0.1667 0.0822 0.5514; 0.1661 0.8346 0.5514; 0.6625 0.8346 0.5513; 0.6653 0.3338 0.5508; 0.1648 0.3338 0.5508; 0.6653 0.0836 0.5508; 0.1644 0.5845 0.5508; 0.6646 0.5843 0.5506; 0.9979 0.7509 0.4504; 0.9985 0.2503 0.4504; 0.4983 0.2505 0.4502; 0.9986 0.0004 0.4502; 0.4982 0.0004 0.4502; 0.4980 0.5008 0.4502; 0.9981 0.5008 0.4502; 0.4979 0.7509 0.4501; 0.8314 0.4172 0.3495; 0.3314 0.4173 0.3494; 0.3312 0.6674 0.3494; 0.8314 0.6674 0.3494; 0.3314 0.1673 0.3494; 0.8315 0.1673 0.3494; 0.8314 0.9173 0.3494; 0.3313 0.9173 0.3493; 0.6646 0.5840 0.2494; 0.1646 0.5840 0.2494; 0.6646 0.3340 0.2494; 0.1646 0.3340 0.2494; 0.6646 0.0840 0.2493; 0.6646 0.8340 0.2493; 0.1646 0.8340 0.2493; 0.1646 0.0840 0.2493", "Zr": "0.3322 0.9170 0.6507"}}, "run_times": ["a crystal's r²SCAN+rVV10 relaxation in VASP, with steps from PET-MAD, 2 runs (12 atoms): 274 to 352 s each on 16 vCPUs (AMD EPYC).", "a search of the faces with the learned potential PET-MAD, 4 runs (72 to 144 atoms): 351 to 791 s each on 16 vCPUs (AMD EPYC, Intel Xeon).", "a film's r²SCAN+rVV10 relaxation in VASP, with steps from PET-MAD (72 atoms): 1,569 s on 16 vCPUs (AMD EPYC).", "a film's r²SCAN+rVV10 relaxation in VASP, with steps from PET-MAD, 12 runs (144 atoms): 1,461 to 6,648 s each on 32 vCPUs (AMD EPYC, Intel Xeon).", "a search of the dopants' sites with the learned potential PET-MAD, 6 runs (144 atoms): 177 to 367 s each on 32 vCPUs (AMD EPYC, Intel Xeon).", "a search of the dopants' sites with the learned potential PET-MAD, 3 runs (144 atoms): 22 to 34 s each on 8 vCPUs (AMD EPYC, Intel Xeon).", "a film's single points in VASP, in r²SCAN+rVV10, r²SCAN, PBEsol and the LDA, with Bader's charges by critic2, 4 runs (144 atoms): 6,427 to 12,991 s each on 32 vCPUs (AMD EPYC, Intel Xeon).", "a film's one-shot HSE06 single point in VASP, after one in r²SCAN+rVV10, 4 runs (144 atoms): 4,259 to 7,157 s each on 32 vCPUs (AMD EPYC, Intel Xeon).", "a crystal's single points in VASP, in r²SCAN+rVV10, r²SCAN, PBEsol and the LDA, with Bader's charges by critic2 (24 atoms): 555 s on 8 vCPUs (Intel Xeon).", "a crystal's one-shot HSE06 single point in VASP, after one in r²SCAN+rVV10 (24 atoms): 281 s on 16 vCPUs (AMD EPYC).", "a crystal's single points in VASP, in r²SCAN+rVV10, r²SCAN, PBEsol and the LDA, with Bader's charges by critic2, 2 runs (12 atoms): 179 to 230 s each on 16 vCPUs (AMD EPYC).", "a crystal's one-shot HSE06 single point in VASP, after one in r²SCAN+rVV10, 2 runs (12 atoms): 158 to 197 s each on 8 vCPUs (AMD EPYC)."]}